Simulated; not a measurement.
{"formula": "Ca6As3P", "space_group": "P2_1/c", "property": "surface energy and band edges", "of": {"face": "(1 0 -1)", "termination": "2 Ca, with Ca at 0.29 Å beneath it as cut"}, "method": {"name": "r²SCAN+rVV10 on a slab, with HSE06 for the band edges that are marked so", "program": "dft", "known_error": "In our tests on ten faces, ionisation energies were on average 0.4 eV off in HSE06 and 0.8 in r²SCAN, and up to 1.1 and 1.7 too low (MgO), and seven faces' affinities 0.3 and 0.4 eV off on average, and up to 0.9 and 1.2; the surface energy is untested."}, "notes": ["The band edges are the crystal's own, and leave out the face's states in the gap.", "The cut breaks 10.1 Ca–As (2.83 to 3.35 Å) and 2.5 Ca–P (2.76 Å) bonds per nm², for the two new faces together.", "The slab is bare and stoichiometric. A learned potential (PET-OMat) chose its cut and starting positions, from which r²SCAN+rVV10 relaxed it, with its middle held. A reconstruction may have been missed.", "The remaining notes are on the crystal's structure and ground state.", "The gap in r²SCAN+rVV10 is typically 20 to 30% too narrow, by our tests."], "structure": {"cell": {"a": 7.226, "b": 7.651, "c": 12.611, "beta": 124.7}, "sites": [["Ca", "4e", 0.1183, 0.186, 0.4295], ["Ca", "4e", 0.2369, 0.6935, 0.4225], ["Ca", "4e", 0.4001, 0.078, 0.2528], ["As", "2a", 0, 0, 0], ["As", "4e", 0.2233, 0.0725, 0.7474], ["P", "2d", 0.5, 0, 0.5]], "relaxed_in": "r²SCAN+rVV10", "starting_structure": "a calculated one from the Alexandria database", "slab": {"atoms": 60, "thickness_A": 21.7, "surface_cell": {"a": 7.65, "b": 10.37, "gamma": 90.0}}}, "values": {"surface_energy_J_per_m2": 0.81, "ionisation_energy_eV": 3.54, "electron_affinity_eV": 2.01, "ionisation_energy_hse06_eV": 3.67, "electron_affinity_hse06_eV": 1.94, "gap_at_face_eV": 1.31, "filled_surface_states_above_valence_top_eV": 0.22, "tensile_surface_stress_averaged_over_directions_N_per_m": 0.3, "outer_atoms_move_out_from_slab_middle_A": {"Ca": -0.47}}, "ground_state": {"method": "r²SCAN+rVV10", "program": "dft", "energy_above_hull_meV_per_atom": 55, "magnetic_order": "none"}, "run_times": {"this_property": ["The learned potential PET-OMat, first guess at the structure, which DFT may not use (20 atoms): 9 s on 4 vCPUs (AMD EPYC).", "The learned potential PET-OMat, screening and relaxations of candidate slabs, 3 runs (at most 128 atoms): from 39 s (1 face) to 10 min (12 faces) on 16 vCPUs, summing to 14 min.", "r²SCAN+rVV10 relaxation in a fixed cell, 5 runs (cell with vacuum): from 16 s (20 atoms, 9 k-points, 6 steps) to 59 s (40 atoms, 12 k-points, 6 steps) on 16 vCPUs (AMD EPYC), summing to 3.3 min.", "r²SCAN+rVV10 single point, 10 runs: from 12 s (40 atoms, 6 k-points, cell with vacuum) to 1.9 min (40 atoms, 64 k-points, cell with vacuum) on 16 vCPUs, summing to 8.3 min.", "r²SCAN+rVV10 single point, 4 runs (20 atoms): from 20 s (3×3×3 k-mesh) to 49 s (9 k-points, cell with vacuum) on 4 vCPUs, summing to 2.4 min.", "r²SCAN+rVV10 single point with band energies, 2 runs (cell with vacuum): 60 s (40 atoms, 16 k-points, bands at 16 k-points) and 82 s (60 atoms, 6 k-points, bands at 14 k-points) on 16 vCPUs (AMD EPYC).", "r²SCAN+rVV10 single point with band energies, 2 runs (20 atoms, bands at 1 k-point): 17 s (18 k-points) and 20 s (24 k-points) on 4 vCPUs (AMD EPYC).", "HSE06 single point (20 atoms, 24 k-points): 27 s on 32 vCPUs (Intel Xeon).", "HSE06 single point, 2 runs (cell with vacuum): 45 s (20 atoms, 9 k-points) and 68 s (40 atoms, 4 k-points) on 16 vCPUs (AMD EPYC).", "Together these used 8.4 vCPU-hours.", "These runs were for 4 cuts of its faces together."]}}